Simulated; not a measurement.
{"formula": "AlSbSe4", "space_group": "C2/m", "property": "band gap", "method": {"name": "HSE06, without phonons or spin–orbit coupling, but for the values that name the coupling", "program": "dft", "known_error": "In our tests HSE06 closed several narrow gaps, of up to 0.3 eV, and an optical one of 0.75 eV. A zero can also be false where the real crystal has a lower symmetry."}, "notes": ["The calculation keeps the crystal's symmetry, so it could miss a gap that needs orbitals or charges to order, or atoms to pair."], "values": {"band_gap_eV": 0.0, "band_gap_with_spin_orbit_eV": 0.0}, "structure": {"cell": {"a": 12.52, "b": 3.715, "c": 6.394, "beta": 98.63}, "sites": [["Al", "2a", 0, 0, 0], ["Sb", "2d", 0, 0.5, 0.5], ["Se", "4i", 0.1267, 0, 0.3561], ["Se", "4i", 0.3807, 0, 0.1222]], "relaxed_in": "r²SCAN+rVV10", "starting_structure": "a calculated one from the Alexandria database"}, "ground_state": {"method": "r²SCAN+rVV10", "program": "dft", "energy_above_hull_meV_per_atom": 67, "band_gap_eV": 0.0, "band_gap_with_spin_orbit_eV": 0.0, "magnetic_order": "none"}, "notes_on_the_results": {"notes": ["The valence and conduction bands overlap, by at least 0.16 eV.", "When HSE06 is made self-consistent with spin–orbit coupling, any gap is still under 0.05 eV."]}, "run_times": {"this_property": ["HSE06 single point with band energies (6 atoms, 120 k-points, bands at 7 k-points): 20 s on 16 vCPUs (AMD EPYC).", "HSE06+SOC single point with band energies (6 atoms, 120 k-points, bands at 3 k-points): 2.5 min on 16 vCPUs (AMD EPYC).", "Together these used 46 vCPU-minutes."]}}